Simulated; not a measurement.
{"material": "amorphous ZrO₂ on monolayer WSe₂", "family": "amorphous insulators on monolayer channels", "design": {"channel": "WSe2", "host": "Zr", "guest": null, "share": 0.2, "nitrogen": 0}, "what": "one periodic stack of amorphous ZrO₂ and monolayer WSe₂, with two interfaces", "formula": "W12Zr39H8O82Se24", "method": "A stack is periodic, with one perfect trigonal prismatic sheet of 12 formula units between the two faces of a film of the insulator. The film was melted and quenched alone by the learned potential PET-MAD, with every mass set to 25 u, and four hydrogens on each face, which extra anions balance (two H₂O in an oxide). Restraints kept it within 21 Å, the anions apart, and each hydrogen on an anion near its face. That potential, with D3's dispersion, laid the sheet on the film and set the stack's height. Then r²SCAN+rVV10 relaxed its atoms for up to about eight steps at Γ, and r²SCAN at one other k-point lined up the sheet and the film's middle by the potentials at their atoms. The insulator's edges are medians over 6 cells of the glass alone, which PET-MAD quenched and r²SCAN relaxed. They are from PBE0 with 1/ε∞ of exact exchange, in one snapshot of PET-MAD's zero-point and 300 K vibrations. The sheet is cut from the 2H crystal, as r²SCAN+rVV10 relaxes that. Its edges are the free sheet's in HSE06, each moved as spin–orbit coupling moves r²SCAN's. The code is our DFT code, but for the crystal, the spin–orbit shifts and the glass's ε∞, which are VASP's.", "check_against_measurements": {"summary": "This method failed its check, against 20 barriers for holes by photoemission on MoS₂ and WS₂ of one or more layers. A change of insulator was 1.31 eV off (root mean square), where 0.5 was allowed and predicting no change gives 1.28. The values were 1.0 eV off, and the worst, one each of TiO₂ and ZnO, 2.5 eV. Three changes of channel on silica were 0.95 eV off, against 0.57. Six conduction edges by internal photoemission were from 0.4 eV too low to 1.4 eV too high. These figures are from before hydrogen was tethered to the anions in the melt. The channel's gap, which the barrier for electrons subtracts, is unchecked, as are the density, the permittivity and the bonds.", "properties": {}}, "caveats": ["The barriers rest on the dipoles of the film's faces, which the potential and the assumed amount of hydrogen set, and the standard errors leave that out. The potential feels no long-range field, and nothing keeps a film unpolarised. So a stack's barriers are for the film's middle, between faces whose own can differ by 2 eV. An insulator that is grown on a sheet may meet it quite differently, and its screening of the sheet's gap isn't included.", "A stack has a gap if r²SCAN gives it over 0.3 eV at its one k-point. The others are averaged in, and the mean is unsound if they are the majority.", "By our own rule, a cell is partly crystallised if its cations' strongest Bragg peak is over half a perfect crystal's. Glassy ones have 0.15 to 0.4 of it, and some lie between.", "The hybrid's gaps of these glasses can miss those of real films by about 2 eV either way. Silica's is 9.9 eV against a measured 8.9 (Afanas'ev and Stesmans, 2000).", "The quick quench leaves defects in some films, such as molecules of water, or silicon with under four anions."], "this_stack": {"electron_barrier_ev": 1.472, "hole_barrier_ev": 2.213, "r2scan_gap_at_one_k_point_ev": 2.251}, "mean_of_all_stacks": {"electron_barrier_ev": 1.111, "hole_barrier_ev": 2.574, "percent_with_a_gap": 100.0}, "partly_crystallised": false, "strongest_bragg_peak_of_the_cations": 0.324, "closest_pair_across_without_hydrogen": {"atoms": "Se–O", "angstrom": 2.92}, "hydrogens_on_no_anion": 0, "quench_ps": 14.4, "structure_from_learned_potential": {"lattice_angstrom": [[11.424, 0.0, 0.0], [-5.712, 9.894, 0.0], [0.0, 0.0, 25.298]], "sites_fractional": [["W", 0.1777, 0.6566, 0.0702], ["Se", 0.8444, 0.3235, 0.0039], ["Se", 0.8436, 0.3228, 0.136], ["W", 0.3444, 0.9896, 0.07], ["Se", 0.0115, 0.6573, 0.0044], ["Se", 0.0115, 0.6574, 0.1361], ["W", 0.1768, 0.1571, 0.0699], ["Se", 0.844, 0.8232, 0.0044], ["Se", 0.8439, 0.8233, 0.1362], ["W", 0.344, 0.4907, 0.0699], ["Se", 0.01, 0.1564, 0.0041], ["Se", 0.0104, 0.1569, 0.1359], ["W", 0.5113, 0.8229, 0.07], ["Se", 0.1772, 0.4902, 0.0043], ["Se", 0.1772, 0.4898, 0.1359], ["W", 0.5093, 0.3216, 0.0699], ["Se", 0.1773, 0.9899, 0.0045], ["Se", 0.178, 0.9912, 0.1356], ["W", 0.6779, 0.6574, 0.0702], ["Se", 0.3438, 0.3236, 0.0041], ["Se", 0.3437, 0.3238, 0.1352], ["W", 0.8438, 0.9899, 0.0702], ["Se", 0.5117, 0.6565, 0.0041], ["Se", 0.5114, 0.6566, 0.1361], ["W", 0.6778, 0.1565, 0.0697], ["Se", 0.3443, 0.8229, 0.0043], ["Se", 0.3453, 0.8234, 0.1358], ["W", 0.846, 0.4899, 0.07], ["Se", 0.5103, 0.1559, 0.004], ["Se", 0.5112, 0.1562, 0.1352], ["W", 0.0105, 0.8235, 0.0702], ["Se", 0.6776, 0.4889, 0.0055], ["Se", 0.6776, 0.4885, 0.1346], ["W", 0.0102, 0.3233, 0.07], ["Se", 0.6775, 0.9894, 0.0041], ["Se", 0.6774, 0.9903, 0.1358], ["O", 0.5585, 0.7007, 0.4706], ["O", 0.5055, 0.894, 0.362], ["O", 0.5823, 0.0317, 0.2759], ["Zr", 0.6534, 0.8591, 0.5373], ["O", 0.6426, 0.5522, 0.2474], ["O", 0.408, 0.2162, 0.3534], ["Zr", 0.0801, 0.4069, 0.5108], ["Zr", 0.1284, 0.6566, 0.4031], ["Zr", 0.4118, 0.5824, 0.7389], ["O", 0.5494, 0.7178, 0.6864], ["O", 0.9829, 0.0219, 0.7003], ["Zr", 0.0285, 0.9865, 0.7763], ["O", 0.9149, 0.6131, 0.2725], ["O", 0.7925, 0.0759, 0.5147], ["O", 0.0241, 0.2853, 0.4433], ["Zr", 0.2753, 0.8216, 0.7167], ["O", 0.792, 0.2702, 0.7427], ["Zr", 0.124, 0.9941, 0.6623], ["Zr", 0.8252, 0.5421, 0.3453], ["Zr", 0.9087, 0.1591, 0.7262], ["O", 0.4208, 0.4763, 0.2964], ["O", 0.2799, 0.585, 0.5095], ["O", 0.8303, 0.2269, 0.3059], ["O", 0.9868, 0.7852, 0.632], ["Zr", 0.424, 0.52, 0.5152], ["O", 0.4937, 0.4567, 0.4519], ["O", 0.4785, 0.0905, 0.4461], ["O", 0.7355, 0.5666, 0.655], ["O", 0.0925, 0.5417, 0.5718], ["O", 0.4703, 0.9187, 0.6766], ["Zr", 0.9753, 0.2993, 0.3681], ["O", 0.0583, 0.3296, 0.6973], ["O", 0.0366, 0.9189, 0.2894], ["O", 0.3012, 0.3694, 0.7537], ["O", 0.5428, 0.6443, 0.7965], ["O", 0.5188, 0.2791, 0.641], ["O", 0.7624, 0.6958, 0.3363], ["Zr", 0.8934, 0.047, 0.4535], ["Zr", 0.4478, 0.7752, 0.4281], ["O", 0.6192, 0.4581, 0.3664], ["O", 0.0854, 0.8386, 0.7285], ["O", 0.7026, 0.3667, 0.2917], ["Zr", 0.0886, 0.7786, 0.2873], ["O", 0.1904, 0.7192, 0.6438], ["O", 0.8318, 0.3831, 0.6175], ["Zr", 0.6555, 0.6347, 0.4152], ["Zr", 0.2947, 0.6787, 0.5855], ["Zr", 0.5952, 0.6745, 0.2906], ["O", 0.0604, 0.0136, 0.587], ["O", 0.9334, 0.0926, 0.3598], ["O", 0.7982, 0.8638, 0.4101], ["O", 0.3128, 0.1625, 0.4715], ["Zr", 0.3167, 0.966, 0.4974], ["O", 0.6734, 0.3335, 0.4541], ["O", 0.8595, 0.3282, 0.5128], ["O", 0.0575, 0.0812, 0.4843], ["O", 0.1146, 0.8736, 0.5074], ["O", 0.6138, 0.1654, 0.5517], ["O", 0.6486, 0.1617, 0.6593], ["O", 0.2157, 0.1046, 0.7424], ["O", 0.8821, 0.6181, 0.5507], ["O", 0.3624, 0.8778, 0.5596], ["O", 0.8444, 0.1011, 0.6482], ["O", 0.2222, 0.6972, 0.3222], ["O", 0.2985, 0.6709, 0.7422], ["O", 0.5307, 0.4855, 0.5657], ["Zr", 0.8431, 0.492, 0.4892], ["O", 0.9334, 0.8523, 0.844], ["O", 0.1368, 0.3845, 0.3229], ["O", 0.8356, 0.8171, 0.7552], ["O", 0.4768, 0.4666, 0.6903], ["O", 0.5548, 0.922, 0.4801], ["O", 0.7617, 0.5621, 0.7693], ["O", 0.437, 0.7088, 0.2689], ["O", 0.7332, 0.8896, 0.2956], ["O", 0.2366, 0.2161, 0.6413], ["Zr", 0.4778, 0.2711, 0.4262], ["O", 0.487, 0.6921, 0.5703], ["O", 0.7076, 0.612, 0.8877], ["Zr", 0.2087, 0.1568, 0.5374], ["Zr", 0.4693, 0.0626, 0.6121], ["Zr", 0.9538, 0.8314, 0.5511], ["O", 0.9859, 0.1286, 0.7927], ["Zr", 0.6656, 0.15, 0.4759], ["Zr", 0.8801, 0.6916, 0.712], ["Zr", 0.7263, 0.6796, 0.8155], ["O", 0.7004, 0.006, 0.7373], ["O", 0.0108, 0.2815, 0.5769], ["Zr", 0.3039, 0.5551, 0.3272], ["Zr", 0.9842, 0.5931, 0.6201], ["O", 0.2702, 0.587, 0.4026], ["Zr", 0.1568, 0.3402, 0.6341], ["O", 0.8198, 0.8588, 0.5092], ["O", 0.624, 0.9731, 0.5937], ["O", 0.4118, 0.2149, 0.2395], ["O", 0.8141, 0.6033, 0.4315], ["O", 0.2707, 0.8945, 0.2518], ["Zr", 0.5666, 0.078, 0.7367], ["Zr", 0.8947, 0.9056, 0.3371], ["O", 0.2393, 0.3489, 0.5347], ["Zr", 0.5827, 0.5984, 0.6304], ["Zr", 0.7006, 0.0332, 0.3339], ["Zr", 0.4985, 0.3463, 0.2968], ["Zr", 0.701, 0.3651, 0.6788], ["Zr", 0.6638, 0.9132, 0.663], ["O", 0.2863, 0.8116, 0.4398], ["O", 0.5471, 0.2505, 0.7391], ["Zr", 0.7968, 0.1964, 0.5899], ["O", 0.5175, 0.6647, 0.3663], ["O", 0.7606, 0.1292, 0.4077], ["O", 0.3158, 0.0209, 0.6684], ["O", 0.2987, 0.5302, 0.6336], ["O", 0.3362, 0.088, 0.5627], ["Zr", 0.385, 0.2597, 0.7042], ["Zr", 0.4089, 0.8673, 0.2858], ["O", 0.0358, 0.5521, 0.4684], ["O", 0.7293, 0.8078, 0.6105], ["O", 0.9315, 0.548, 0.6963], ["O", 0.0253, 0.7355, 0.3646], ["O", 0.9463, 0.4653, 0.3707], ["O", 0.3978, 0.9563, 0.7714], ["H", 0.7419, 0.3948, 0.2569], ["H", 0.7797, 0.273, 0.2965], ["H", 0.7387, 0.5823, 0.2442], ["H", 0.358, 0.1175, 0.2391], ["H", 0.8311, 0.3437, 0.7677], ["H", 0.7072, 0.5709, 0.9207], ["H", 0.9569, 0.8522, 0.8805], ["H", 0.2183, 0.3141, 0.7728]]}, "structure_after_r2scan": {"lattice_angstrom": [[11.424, 0.0, 0.0], [-5.712, 9.894, 0.0], [0.0, 0.0, 25.298]], "sites_fractional": [["W", 0.2268, 0.6771, 0.0828], ["Se", 0.8932, 0.3424, 0.0156], ["Se", 0.8924, 0.3427, 0.1481], ["W", 0.3927, 0.0104, 0.0823], ["Se", 0.0614, 0.6774, 0.016], ["Se", 0.0597, 0.6773, 0.1484], ["W", 0.226, 0.1779, 0.0814], ["Se", 0.8928, 0.8433, 0.0155], ["Se", 0.8918, 0.8425, 0.1479], ["W", 0.3933, 0.5109, 0.0817], ["Se", 0.0588, 0.1767, 0.0156], ["Se", 0.0595, 0.1763, 0.1481], ["W", 0.5603, 0.8436, 0.0822], ["Se", 0.2257, 0.5106, 0.0163], ["Se", 0.2262, 0.5091, 0.1483], ["W", 0.5581, 0.3419, 0.0811], ["Se", 0.2261, 0.0102, 0.0158], ["Se", 0.2248, 0.0114, 0.147], ["W", 0.7264, 0.6764, 0.0814], ["Se", 0.3925, 0.3444, 0.0151], ["Se", 0.393, 0.3447, 0.1471], ["W", 0.8928, 0.0098, 0.0818], ["Se", 0.5597, 0.6773, 0.0156], ["Se", 0.561, 0.6771, 0.1479], ["W", 0.7257, 0.1765, 0.0817], ["Se", 0.3929, 0.8431, 0.0165], ["Se", 0.3947, 0.8446, 0.1484], ["W", 0.8951, 0.5097, 0.0814], ["Se", 0.5585, 0.1752, 0.0155], ["Se", 0.5598, 0.1772, 0.1479], ["W", 0.0591, 0.8433, 0.0818], ["Se", 0.7272, 0.5091, 0.0157], ["Se", 0.7277, 0.5078, 0.1457], ["W", 0.0591, 0.3427, 0.0821], ["Se", 0.7259, 0.0096, 0.0159], ["Se", 0.727, 0.0109, 0.1481], ["O", 0.5427, 0.6936, 0.4671], ["O", 0.4858, 0.8818, 0.3578], ["O", 0.568, 0.0184, 0.2715], ["Zr", 0.6379, 0.855, 0.5324], ["O", 0.6221, 0.531, 0.2478], ["O", 0.3877, 0.2058, 0.3526], ["Zr", 0.0657, 0.4029, 0.5056], ["Zr", 0.1118, 0.6491, 0.3979], ["Zr", 0.4059, 0.5809, 0.7373], ["O", 0.5399, 0.7165, 0.6828], ["O", 0.9715, 0.0193, 0.6973], ["Zr", 0.0201, 0.9877, 0.7735], ["O", 0.8893, 0.5934, 0.2688], ["O", 0.7777, 0.0713, 0.5103], ["O", 0.0095, 0.2816, 0.4385], ["Zr", 0.2668, 0.8197, 0.7132], ["O", 0.7826, 0.2675, 0.7381], ["Zr", 0.1128, 0.9912, 0.6592], ["Zr", 0.8047, 0.5285, 0.3419], ["Zr", 0.9005, 0.1588, 0.722], ["O", 0.4014, 0.464, 0.2935], ["O", 0.2678, 0.5808, 0.5041], ["O", 0.8106, 0.2128, 0.3025], ["O", 0.9752, 0.7823, 0.6301], ["Zr", 0.4108, 0.5141, 0.513], ["O", 0.4784, 0.4495, 0.4501], ["O", 0.4637, 0.0851, 0.4434], ["O", 0.7218, 0.5647, 0.6567], ["O", 0.0788, 0.5418, 0.566], ["O", 0.4602, 0.9162, 0.6729], ["Zr", 0.9577, 0.2899, 0.3633], ["O", 0.0531, 0.3274, 0.6935], ["O", 0.0131, 0.899, 0.2824], ["O", 0.3001, 0.3684, 0.7551], ["O", 0.5394, 0.6459, 0.7939], ["O", 0.507, 0.2774, 0.6371], ["O", 0.7444, 0.6841, 0.3327], ["Zr", 0.8753, 0.0383, 0.4481], ["Zr", 0.4293, 0.7646, 0.4247], ["O", 0.5996, 0.4471, 0.3639], ["O", 0.0767, 0.835, 0.7261], ["O", 0.6792, 0.3477, 0.2909], ["Zr", 0.0669, 0.7602, 0.2809], ["O", 0.1783, 0.714, 0.6404], ["O", 0.8195, 0.3812, 0.6118], ["Zr", 0.6391, 0.6275, 0.4115], ["Zr", 0.2808, 0.6753, 0.5808], ["Zr", 0.5769, 0.6612, 0.2865], ["O", 0.0439, 0.0113, 0.5847], ["O", 0.9155, 0.0806, 0.3557], ["O", 0.7789, 0.8533, 0.4053], ["O", 0.2933, 0.1499, 0.4667], ["Zr", 0.2979, 0.9595, 0.493], ["O", 0.6601, 0.3277, 0.4502], ["O", 0.8462, 0.3236, 0.5084], ["O", 0.0408, 0.0789, 0.479], ["O", 0.0977, 0.8769, 0.5073], ["O", 0.6015, 0.1612, 0.5476], ["O", 0.6365, 0.1575, 0.6546], ["O", 0.2053, 0.1026, 0.7386], ["O", 0.8686, 0.6163, 0.5478], ["O", 0.3483, 0.8748, 0.5556], ["O", 0.834, 0.0997, 0.6439], ["O", 0.2014, 0.6846, 0.3163], ["O", 0.2921, 0.6695, 0.7385], ["O", 0.5265, 0.4882, 0.5621], ["Zr", 0.8276, 0.4869, 0.4864], ["O", 0.9305, 0.8613, 0.8426], ["O", 0.1174, 0.3745, 0.3175], ["O", 0.8283, 0.8164, 0.7533], ["O", 0.4593, 0.4644, 0.6853], ["O", 0.5394, 0.9151, 0.4753], ["O", 0.7671, 0.5698, 0.7748], ["O", 0.4184, 0.6951, 0.2653], ["O", 0.7163, 0.8761, 0.2919], ["O", 0.2257, 0.2116, 0.6388], ["Zr", 0.4624, 0.2653, 0.4237], ["O", 0.4743, 0.6896, 0.5668], ["O", 0.7003, 0.629, 0.891], ["Zr", 0.1901, 0.1463, 0.5324], ["Zr", 0.4554, 0.0587, 0.6073], ["Zr", 0.9312, 0.8266, 0.5509], ["O", 0.9776, 0.1301, 0.7888], ["Zr", 0.6515, 0.1445, 0.4717], ["Zr", 0.8725, 0.6856, 0.7131], ["Zr", 0.7239, 0.6877, 0.8167], ["O", 0.6914, 0.0044, 0.7326], ["O", 0.9982, 0.28, 0.5722], ["Zr", 0.2849, 0.5438, 0.3222], ["Zr", 0.9731, 0.5919, 0.6167], ["O", 0.2526, 0.5805, 0.3974], ["Zr", 0.1451, 0.3344, 0.6285], ["O", 0.8049, 0.856, 0.5044], ["O", 0.6118, 0.9687, 0.5896], ["O", 0.3881, 0.1898, 0.2414], ["O", 0.7983, 0.5962, 0.428], ["O", 0.2546, 0.8901, 0.2513], ["Zr", 0.5578, 0.0768, 0.7327], ["Zr", 0.8793, 0.8934, 0.3325], ["O", 0.2264, 0.3411, 0.5313], ["Zr", 0.5745, 0.5982, 0.6273], ["Zr", 0.6831, 0.0186, 0.3302], ["Zr", 0.4777, 0.3324, 0.2946], ["Zr", 0.6899, 0.36, 0.6733], ["Zr", 0.6537, 0.9112, 0.6588], ["O", 0.268, 0.8044, 0.436], ["O", 0.5381, 0.2502, 0.7348], ["Zr", 0.7845, 0.193, 0.5851], ["O", 0.5006, 0.6539, 0.3626], ["O", 0.7447, 0.1201, 0.4038], ["O", 0.3036, 0.0149, 0.6646], ["O", 0.2836, 0.5239, 0.6261], ["O", 0.3239, 0.0857, 0.5587], ["Zr", 0.3745, 0.2589, 0.7011], ["Zr", 0.3926, 0.8563, 0.2804], ["O", 0.0194, 0.5471, 0.4638], ["O", 0.722, 0.8047, 0.605], ["O", 0.9171, 0.5396, 0.6926], ["O", 0.0068, 0.7245, 0.3587], ["O", 0.9282, 0.4549, 0.3672], ["O", 0.3888, 0.9557, 0.7674], ["H", 0.7168, 0.3697, 0.2555], ["H", 0.758, 0.2571, 0.2937], ["H", 0.7184, 0.5594, 0.2448], ["H", 0.3368, 0.092, 0.2447], ["H", 0.8228, 0.3429, 0.7624], ["H", 0.734, 0.6133, 0.9232], ["H", 0.9534, 0.8704, 0.8795], ["H", 0.2165, 0.3133, 0.7738]]}, "definitions": "The barrier for holes is the channel's valence edge less the insulator's, and that for electrons is the insulator's conduction edge less the channel's. By our own rule, the glass's valence edge passes over one filled level for every 20 anions, which in oxides usually puts it 0.2 to 0.7 eV under the highest, and with nitrogen can put it further. Its conduction edge passes over up to as many empty levels that are spread over fewer than ten atoms.", "run_times": ["r²SCAN and HSE06 on the channel in our DFT code, 2 runs (3 to 12 atoms): 24 to 45 s each on 16 vCPUs (AMD EPYC, Intel Xeon).", "melt, quench and vibrations of the glass with PET-MAD, 6 runs (99 atoms): 888 to 1,535 s each on 4 vCPUs (AMD EPYC, Intel Xeon).", "r²SCAN relaxation of the glass in our DFT code, 6 runs (99 atoms): 70 to 394 s each on 16 vCPUs (AMD EPYC, Intel Xeon).", "levels of the glass in our DFT code, once with HSE06 and twice with dielectric-dependent PBE0, 6 runs (99 atoms): 195 to 486 s each on 16 vCPUs (AMD EPYC, Intel Xeon).", "melt and quench of the film with PET-MAD, 16 runs (129 atoms): 1,413 to 2,103 s each on 4 vCPUs (AMD EPYC).", "relaxation of the sheet on the film with PET-MAD and D3, 16 runs (165 atoms): 220 to 717 s each on 4 vCPUs (AMD EPYC, Intel Xeon).", "r²SCAN+rVV10 relaxation of the stack in our DFT code, 16 runs (165 atoms): 67 to 213 s each on 16 vCPUs (AMD EPYC, Intel Xeon)."]}